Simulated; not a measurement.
{"formula": "InAs", "crystal": "InAs", "space_group": "F-43m", "property": "how much a point defect lowers the lattice thermal conductivity", "of": {"defect": "Bi on As's site", "site": "4c (0.25, 0.25, 0.25)", "charge": 0, "unpaired_electrons": 0, "guest's_distance_from_that_site_in_r²SCAN_Å": 0.0, "masses_amu": {"Bi": 209.0, "As": 74.9}, "1e20_per_cm3_as_percent_of_the_atoms": 0.29}, "series": ["Defects on As's site in InAs, at a charge of 0, as scatterers of heat", "Bi on As's site in InAs, at each charge, as a scatterer of heat", "Bi on As's site in different crystals, at a charge of 0, as a scatterer of heat"], "method": {"programs": "VASP 6.6.1 for the forces, phono3py 4.13 for three-phonon scattering and the Boltzmann equation, FourPhonon 1.3 for four-phonon scattering, and our own scripts for the sum over the three lowest branches, isotope scattering (by Tamura's formula), relaxations, force constants and T-matrix", "steps": ["The defect's spin and starting structure were taken from a separate search of ours in VASP, among several structures. By that search's energies in r²SCAN+rVV10, set against HSE06's band edges, this is its stable charge for Fermi levels from 0 to 0.43 eV above the valence-band top, in a gap of 0.43 eV.", "It was relaxed in r²SCAN in supercells of 64 and 216 sites, and from r²SCAN's structure in HSE06 and in PBEsol in 64, each at that method's own lattice constants. Since one k-point can distort a defect in the small supercell, r²SCAN relaxed it there with 4 symmetric ones, and the force that one alone then leaves was taken out of the other two methods' relaxations. Its distances and stretching constants are given for the large supercell in r²SCAN, and for the small one in the other two.", "In each of those, force constants were calculated for the guest and its first neighbours, and for any far-moved or spin-bearing atoms and their neighbours, by moves of ±0.02 Å, with symmetry used for equivalent atoms. In r²SCAN's small supercell that was done for the nearest 17 atoms, out to about the second neighbours, and every method takes the outer ones' part from there. HSE06 and PBEsol take the change from the small supercell to the large one from r²SCAN. Further out, to about 12 Å, the change in the force constants comes from the defect's strain and the pure crystal's third-order constants.", "Each phonon's rate of scattering is the T-matrix's, which holds to all orders for one defect in an endless crystal (after Mingo and others, 2010). It's averaged over the defect's orientations, multiplied by the concentration, and added to the phonon's other rates. A rate that is given for a frequency is a weighted mean over the phonons within about 12% of it, each scaled to it as the fourth power (or within about 20% and as the square, for the pure crystal's). So near a sharp resonance it can be far from the rate at that very frequency. Mass and bonds interfere, so their separate parts don't add up to the whole. A resonance here is a frequency at which one scattering channel's phase shift rises through an odd multiple of π/2, where that channel scatters as strongly as it can. It may be sharp or very broad, and is counted only if the shift goes on by at least 0.1π before it falls back. The shifts are found with the crystal's spectrum smoothed over about 0.2% of its highest frequency, so a resonance that needs a sharper feature of that spectrum, such as a flat band's edge, isn't counted. In 200 tests on coarser grids of frequencies and wavevectors, 96% gave the same result within 3%. In the others the lowest resonance moved by up to 60%, or was found on only one grid.", "The pure crystal was relaxed in each method, at 0 K and with no thermal expansion. HSE06's was relaxed in r²SCAN with the hybrid's change in the forces and stress added, as found in a supercell of 64 atoms.", "Its harmonic force constants come from moving each atom by ±0.02 Å, in r²SCAN in a supercell of 216 atoms. HSE06's and PBEsol's are those, plus the method's own difference from r²SCAN in 64 atoms. Each supercell has one k-point, away from Γ, and a cutoff of 420 eV. The host's In has its d shell in the PAW core. The dipoles' long-range part has VASP's Born charges in PBEsol, and the electronic permittivity in HSE06 from our DFT code. It's multiplied by 1.01 in HSE06 and 0.86 in PBEsol, as fitted to their distant force constants.", "Its third- and fourth-order constants were fitted to the forces in small, randomly shaken supercells, in r²SCAN and in PBEsol. HSE06 has no fit of its own. It takes r²SCAN's, with the third order multiplied by 1.03, the ratio of the two methods' cubic forces in one shaken supercell.", "The conductivity is the lattice's alone, with three-phonon, four-phonon and natural isotope scattering, and is a mean over directions unless one is named. Relaxation times were summed over a mesh of 29,791 wavevectors, except in the three lowest branches, which our own script summed over 6,000 distinct ones that crowd towards Γ. There the three- and four-phonon rates are interpolated, with the three-phonon ones near Γ calculated on meshes two and four times as fine. For longer waves than were calculated, both are taken to fall as the square of the frequency. What the full solution of the Boltzmann equation adds to the relaxation times' result was taken from a mesh of 9,261 wavevectors, and the tunnelling between branches was added."], "known_error": "This method missed our pass mark against measurements at 300 K. For 11 impurities that give few free carriers, r²SCAN's added thermal resistivity is typically off by a factor of 1.6, either way, where the mark was 1.5. The worst three are off by 2.5 to 3, and the conductivity itself typically by 22%. Of 21 pairs of their samples that differ clearly, 15 are in the right order. A twelfth impurity gave no result. The change in the force constants is cut off beyond the nearest atoms, in every method alike. Against r²SCAN's own forces for a frozen sound wave, on ten dopants, that put the bonds' part of the scattering off by about 10% in the middle of the acoustic band, and by a typical factor of 1.5 (2.7 at worst) at the lowest frequencies tested, either way. Against published calculations of 12 defects, r²SCAN's added resistivity is within 40% for nine. For three shallow dopants it's about two to four times smaller than theirs, which we haven't explained."}, "results": {"r²SCAN": {"mean_conductivity_at_300_K_W_per_m_K": {"pure": 25.3, "1e17 per cm³": 25.2, "1e18 per cm³": 24.7, "1e19 per cm³": 21.5, "1e20 per cm³": 14.5, "1e21 per cm³": 7.57}, "defects_per_cm3_that_lower_it_by": {"a tenth": 5.3e+18, "half": 1.7e+20}, "with_1e20_defects_per_cm3": {"fall_at_300_K_percent": 43, "added_thermal_resistivity_at_300_K_m_K_per_kW": 30, "conductivity_at_300_K_with_part_of_the_scattering_W_per_m_K": {"the change of mass alone": 16.4, "the change of the bonds alone": 20.6}, "other_conductivities_W_per_m_K": {"at 200 K": {"pure": 42.9, "with_defects": 20.7}, "at 400 K": {"pure": 17.5, "with_defects": 11.1}, "at 600 K": {"pure": 10.3, "with_defects": 7.47}, "with boundaries that limit free paths to 20 nm, at 300 K": {"pure": 3.37, "with_defects": 2.77}, "with boundaries that limit free paths to 100 nm, at 300 K": {"pure": 7.73, "with_defects": 5.27}, "with boundaries that limit free paths to 1000 nm, at 300 K": {"pure": 16.4, "with_defects": 9.09}}, "below_which_half_of_the_heat_is_carried_by_relaxation_times_at_300_K": {"frequency_THz": {"pure": 1.1}, "free_path_nm": {"pure": 420}}, "mean_scattering_rates_of_phonons_at_300_K_per_ns": {"0.5 THz": {"by_the_defects": 0.13, "by_their_mass_alone": 0.098, "by_their_bonds_alone": 0.018, "in_the_pure_crystal": 2.8}, "1 THz": {"by_the_defects": 25, "by_their_mass_alone": 4.6, "by_their_bonds_alone": 0.83, "in_the_pure_crystal": 5.0}, "1.5 THz": {"by_the_defects": 41, "by_their_mass_alone": 26, "by_their_bonds_alone": 42, "in_the_pure_crystal": 29}, "2 THz": {"by_the_defects": 32, "by_their_mass_alone": 9.7, "by_their_bonds_alone": 21, "in_the_pure_crystal": 100}}}, "lowest_resonance": {"frequency_THz": 1.2}, "the_guest's_neighbours": [{"to": "4 In", "distance_Å": 2.84, "stretching_constant_eV_per_Å2": 5.5}], "As's_neighbours_in_the_pure_crystal": [{"to": "4 In", "distance_Å": 2.65, "stretching_constant_eV_per_Å2": 5.2}], "principal_stiffnesses_against_moving_that_atom_alone_eV_per_Å2": {"Bi": [9.0, 9.0, 9.0], "As in the pure crystal": [9.4, 9.4, 9.4]}}, "HSE06": {"mean_conductivity_at_300_K_W_per_m_K": {"pure": 28.4, "1e17 per cm³": 28.3, "1e18 per cm³": 27.7, "1e19 per cm³": 23.9, "1e20 per cm³": 16.0, "1e21 per cm³": 8.33}, "defects_per_cm3_that_lower_it_by": {"a tenth": 4.9e+18, "half": 1.6e+20}, "with_1e20_defects_per_cm3": {"fall_at_300_K_percent": 44, "added_thermal_resistivity_at_300_K_m_K_per_kW": 27, "conductivity_at_300_K_with_part_of_the_scattering_W_per_m_K": {"the change of mass alone": 18.1, "the change of the bonds alone": 23.6}, "other_conductivities_W_per_m_K": {"at 200 K": {"pure": 47.7, "with_defects": 22.9}, "at 400 K": {"pure": 19.9, "with_defects": 12.4}, "at 600 K": {"pure": 11.9, "with_defects": 8.37}, "with boundaries that limit free paths to 20 nm, at 300 K": {"pure": 3.5, "with_defects": 2.87}, "with boundaries that limit free paths to 100 nm, at 300 K": {"pure": 8.21, "with_defects": 5.59}, "with boundaries that limit free paths to 1000 nm, at 300 K": {"pure": 18.0, "with_defects": 9.87}}, "below_which_half_of_the_heat_is_carried_by_relaxation_times_at_300_K": {"frequency_THz": {"pure": 1.1}, "free_path_nm": {"pure": 470}}, "mean_scattering_rates_of_phonons_at_300_K_per_ns": {"0.5 THz": {"by_the_defects": 0.11, "by_their_mass_alone": 0.085, "by_their_bonds_alone": 0.014, "in_the_pure_crystal": 2.5}, "1 THz": {"by_the_defects": 11, "by_their_mass_alone": 3.3, "by_their_bonds_alone": 0.51, "in_the_pure_crystal": 4.1}, "1.5 THz": {"by_the_defects": 46, "by_their_mass_alone": 33, "by_their_bonds_alone": 33, "in_the_pure_crystal": 23}, "2 THz": {"by_the_defects": 30, "by_their_mass_alone": 10, "by_their_bonds_alone": 21, "in_the_pure_crystal": 88}}}, "lowest_resonance": {"frequency_THz": 1.3}, "the_guest's_neighbours": [{"to": "4 In", "distance_Å": 2.81, "stretching_constant_eV_per_Å2": 5.8}], "As's_neighbours_in_the_pure_crystal": [{"to": "4 In", "distance_Å": 2.65, "stretching_constant_eV_per_Å2": 5.3}], "principal_stiffnesses_against_moving_that_atom_alone_eV_per_Å2": {"Bi": [9.3, 9.3, 9.3], "As in the pure crystal": [9.8, 9.8, 9.8]}}, "PBEsol": {"mean_conductivity_at_300_K_W_per_m_K": {"pure": 21.6, "1e17 per cm³": 21.5, "1e18 per cm³": 21.1, "1e19 per cm³": 18.7, "1e20 per cm³": 12.8, "1e21 per cm³": 6.7}, "defects_per_cm3_that_lower_it_by": {"a tenth": 6.4e+18, "half": 2e+20}, "with_1e20_defects_per_cm3": {"fall_at_300_K_percent": 41, "added_thermal_resistivity_at_300_K_m_K_per_kW": 32, "conductivity_at_300_K_with_part_of_the_scattering_W_per_m_K": {"the change of mass alone": 14.6, "the change of the bonds alone": 17.3}, "other_conductivities_W_per_m_K": {"at 200 K": {"pure": 37.1, "with_defects": 18.6}, "at 400 K": {"pure": 14.6, "with_defects": 9.7}, "at 600 K": {"pure": 8.51, "with_defects": 6.4}, "with boundaries that limit free paths to 20 nm, at 300 K": {"pure": 3.21, "with_defects": 2.63}, "with boundaries that limit free paths to 100 nm, at 300 K": {"pure": 7.06, "with_defects": 4.84}, "with boundaries that limit free paths to 1000 nm, at 300 K": {"pure": 14.2, "with_defects": 8.16}}, "below_which_half_of_the_heat_is_carried_by_relaxation_times_at_300_K": {"frequency_THz": {"pure": 1.0}, "free_path_nm": {"pure": 360}}, "mean_scattering_rates_of_phonons_at_300_K_per_ns": {"0.5 THz": {"by_the_defects": 0.18, "by_their_mass_alone": 0.12, "by_their_bonds_alone": 0.027, "in_the_pure_crystal": 3.2}, "1 THz": {"by_the_defects": 87, "by_their_mass_alone": 8.0, "by_their_bonds_alone": 2.2, "in_the_pure_crystal": 7.5}, "1.5 THz": {"by_the_defects": 37, "by_their_mass_alone": 15, "by_their_bonds_alone": 35, "in_the_pure_crystal": 40}, "2 THz": {"by_the_defects": 37, "by_their_mass_alone": 10, "by_their_bonds_alone": 27, "in_the_pure_crystal": 110}}}, "lowest_resonance": {"frequency_THz": 1.1}, "the_guest's_neighbours": [{"to": "4 In", "distance_Å": 2.82, "stretching_constant_eV_per_Å2": 5.5}], "As's_neighbours_in_the_pure_crystal": [{"to": "4 In", "distance_Å": 2.65, "stretching_constant_eV_per_Å2": 5.2}], "principal_stiffnesses_against_moving_that_atom_alone_eV_per_Å2": {"Bi": [8.5, 8.5, 8.5], "As in the pure crystal": [9.1, 9.1, 9.1]}}}, "agreement": "At 300 K, 1e20 of these defects per cm³ lower the mean conductivity by 43% in r²SCAN, 44% in HSE06 and 41% in PBEsol. So the methods agree closely on the added resistivity, whose largest value is 1.16 times the smallest. Beside that of the As that it replaces, the guest's mean stiffness is 5% lower in r²SCAN, 5% lower in HSE06 and 6% lower in PBEsol. In every method the change of mass alone scatters more than that of the bonds. The lowest resonance is at 1.2 THz in r²SCAN, 1.3 THz in HSE06 and 1.1 THz in PBEsol.", "structure": {"host": {"cell_in_Å": {"r²SCAN": {"a": 6.131}, "HSE06": {"a": 6.109}, "PBEsol": {"a": 6.123}}, "sites_in_r²SCAN": [["In", "4a", 0.0, 0.0, 0.0], ["As", "4c", 0.25, 0.25, 0.25]], "starting_structure": "a measured one from the Crystallography Open Database"}, "the_guest's_place_in_r²SCAN_as_fractions_of_the_cell": [0.25, 0.25, 0.25], "nearby_atoms_in_r²SCAN_in_Å_from_the_guest_with_x_along_a_and_y_in_the_plane_of_a_and_b": [["Bi", 0.0, 0.0, 0.0], ["In", -1.64, -1.64, -1.64], ["In", 1.64, 1.64, -1.64], ["In", 1.64, -1.64, 1.64], ["In", -1.64, 1.64, 1.64], ["As", 3.11, 3.11, 0.0], ["As", -3.1, -3.1, 0.0], ["As", -3.11, 0.0, -3.11], ["As", 0.0, 3.11, -3.11], ["As", 3.11, 0.0, 3.11], ["As", 0.0, -3.1, 3.1], ["As", 3.11, -3.11, 0.0], ["As", 0.0, -3.11, -3.11], ["As", 3.11, 0.0, -3.11], ["As", -3.11, 3.11, 0.0], ["As", -3.1, 0.0, 3.1], ["As", 0.0, 3.11, 3.11]]}, "notes": {"on all the methods": ["These values are for this defect alone, spread at random, with no clusters or precipitates. The higher concentrations may be far more than the crystal can dissolve.", "Spin–orbit coupling is left out.", "In r²SCAN, the added resistivity at 1e20 per cm³ changes by 1.9% without the finest mesh of wavevectors, by relaxation times, and by 3.4% if the second neighbours' own force constants come from the strain alone.", "The pure crystal's band gap closes, or nearly so, at Γ in r²SCAN and PBEsol. The supercells' k-points avoid Γ, and have a gap.", "The pure crystal's own force constants and scattering rates were calculated once beforehand, in 125 core-hours, which the runs below leave out."]}, "run_times": ["r²SCAN relaxation in VASP, 3 runs (64 to 216 atoms): 387 to 1,519 s each on 32 vCPUs (AMD EPYC).", "r²SCAN relaxation in VASP (64 atoms): 69 s on 16 vCPUs (AMD EPYC).", "r²SCAN force constants in VASP (64 atoms): 986 s on 16 vCPUs (AMD EPYC).", "the change in the force constants, and the supercell's stability, 4 runs: 2 s each on 4 vCPUs (AMD EPYC).", "r²SCAN force constants in VASP, 2 runs (216 atoms): 1,175 to 1,974 s each on 32 vCPUs (AMD EPYC, Intel Xeon).", "the T-matrix, and the Boltzmann equation in phono3py, 3 runs: 329 to 406 s each on 16 vCPUs (AMD EPYC, Intel Xeon).", "the scattering's phase shifts, for any resonances, 3 runs: 95 to 105 s each on 16 vCPUs (AMD EPYC, Intel Xeon).", "HSE06 relaxation in VASP (64 atoms): 522 s on 16 vCPUs (AMD EPYC).", "HSE06 force constants in VASP (64 atoms): 1,560 s on 16 vCPUs (Intel Xeon).", "PBEsol relaxation in VASP, 3 runs (64 atoms): 37 to 341 s each on 16 vCPUs (AMD EPYC).", "PBEsol force constants in VASP (64 atoms): 227 s on 16 vCPUs (AMD EPYC)."]}